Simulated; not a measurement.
{"formula": "Sr4MnF10", "space_group": "I4/m", "property": "magnetic ordering temperature, exchange couplings and magnons", "method": {"name": "r²SCAN+U (U = 1.7 eV on Mn) fit to collinear orders' energies, with a classical Monte Carlo", "program": "The DFT code and UppASD 6.0.2", "known_error": "On oxides and fluorides with a U it was mostly too low, and came within a quarter of the measured ordering temperature for 7 of 9 in our first test but only 1 of 11 in a second, where it gave 0.1 to 2 times the measured one, and it was far too high for a ferromagnetic iodide."}, "notes": ["These values belong to the calculated collinear order, which may well not be the real one, and another order would have others.", "The couplings are from the energies of collinear orders, with the relaxed crystal held. 6 runs were made, in cells of up to 30 atoms. The k-meshes have 24 points.", "The model leaves out anisotropy, which can hold a collinear order against a small gain.", "The Curie–Weiss temperature is much rougher than an ordering temperature, and can have the wrong sign where couplings compete.", "A coupling's neighbours are the number of such pairs that an atom of its first site has, on average.", "With the same couplings, quantum spins S would have mean-field and Curie–Weiss temperatures (S + 1)/S times as large as these classical ones.", "With a U the couplings and magnons may still be too strong. Classical spins order too low, which can hide that in the temperature.", "The remaining notes are on the crystal's structure and ground state.", "In our tests on five chlorides and bromides, the gap in r²SCAN with a U was up to 1.5 eV too narrow. We have tested no fluoride, whose gap may be several eV too narrow.", "r²SCAN+U can choose the wrong magnetic order, or give one to a crystal that really has none."], "caution": "Some of these results are doubtful; see the notes after them.", "structure": {"cell": {"a": 8.957, "c": 5.677}, "sites": [["Sr", "8h", 0.2035, 0.3988, 0], ["Mn", "2a", 0, 0, 0], ["F", "4d", 0, 0.5, 0.25], ["F", "16i", 0.0956, 0.1896, 0.2362]], "relaxed_in": "r²SCAN+U (U = 1.7 eV on Mn)", "starting_structure": "a calculated one from the Alexandria database"}, "values": {"curie_temperature_K": null, "mean_field_temperature_K": null, "curie_weiss_temperature_K": -0.26, "model_keeps_the_order": false, "magnon_bandwidth_meV": null, "mean_spins_with_what_they_induce_μB": {"Mn": 5.0}, "chief_couplings": [{"pair": "Mn–Mn", "distance_Å": 5.68, "neighbours": 2, "J_meV": -0.03}, {"pair": "Mn–Mn", "distance_Å": 6.94, "neighbours": 8, "J_meV": 0.0}, {"pair": "Mn–Mn", "distance_Å": 8.96, "neighbours": 4, "J_meV": 0.0}]}, "ground_state": {"method": "r²SCAN+U", "program": "dft", "energy_above_hull_meV_per_atom": 35, "magnetic_order": "ferromagnetic", "kind_of_order_is_decided_in_this_method": false}, "notes_on_the_results": {"notes": ["They are fitted to E = −Σ J e·e over pairs of unit vectors, so a positive J favours parallel spins. There are 3 couplings, out to 9.0 Å, which take in those of longer bonds. They have as many terms as there are energies, so nothing tests the fit. One of the orders lies 0.06 meV per spin below the calculated order.", "All of one atom's couplings add up to: Mn −0.07 meV.", "Cooled in UppASD, the model ends in a spiral or canted state, 0.06 meV per spin below this order. In that state the Mn–Mn pairs at 5.68 Å that are parallel in this order have a mean cosine of −1.00, and the Mn–Mn pairs at 6.94 Å that are parallel in this order have a mean cosine of 0.00.", "In a classical Monte Carlo (UppASD) the cooled state orders at 0.03 K, against 0.24 K in mean field. Since that state isn't the collinear order that was calculated, neither of its temperatures is given as a value. Its couplings of over a twentieth of the strongest join the spins only into chains. The Monte Carlo's figure then rests on what little holds the order together, and on the shape of the sample that was simulated, so it isn't given as a value. Whether and where the real crystal orders would also depend on quantum fluctuations and on the anisotropy, which is left out.", "The remaining notes are on the crystal's structure and ground state.", "The magnetic order is undecided, since the lowest states are too close to rank with confidence.", "The gap depends on the order: in r²SCAN+U and on the same k-points, another state, with opposed spins and no net moment, has a gap that is 0.24 eV wider."]}, "run_times": {"this_property": ["r²SCAN+U single point, 4 runs (30 atoms, 24 k-points, spin-polarised): 8 to 18 s each on 16 vCPUs (AMD EPYC), summing to 59 s.", "r²SCAN+U single point, 2 runs (30 atoms, 24 k-points, spin-polarised): 18 to 28 s each on 4 vCPUs (AMD EPYC).", "UppASD, classical Heisenberg Monte Carlo temperature scan with the model's ground state (1 spin and 7 couplings per cell, supercells of some thousands of spins): 29 s on 16 vCPUs (AMD EPYC).", "Together these used 27 vCPU-minutes."]}}